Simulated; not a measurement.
{"formula": "Cs3Ca2MgCl9", "space_group": "P-3m1", "property": "relaxed structure and formation energy", "method": {"name": "r²SCAN+rVV10", "program": "dft"}, "notes": ["A learned potential took the relaxation's first steps, and DFT finished it. No distortion of lower symmetry was looked for, except any that an order of spins or orbitals brings, so the crystal may be unstable against one.", "The hull is built from a list of measured and predicted phases of these elements, in the same method. Most of those were relaxed by a learned potential and then loosely by DFT, which in a few left the potential's cell as it was.", "A label such as Cs1 counts that element's sites, in the structure's order.", "The formation energy is relative to bcc Cs, fcc Ca, hcp Mg and Cl₂ molecules.", "Our list of phases has no other structure of this formula, so none was compared.", "The gap of a halide in r²SCAN+rVV10 is typically 25 to 35% too narrow, by our tests."], "structure": {"cell": {"a": 7.421, "c": 9.1}, "sites": [["Cs", "1a", 0, 0, 0], ["Cs", "2d", "1/3", "2/3", 0.3333], ["Ca", "2d", "1/3", "2/3", 0.8232], ["Mg", "1b", 0, 0, 0.5], ["Cl", "3e", 0.5, 0, 0], ["Cl", "6i", 0.1595, 0.8405, 0.658]], "relaxed_in": "r²SCAN+rVV10", "before_relaxation": {"source": "a calculated one from the Alexandria database", "space_group": "P-3m1", "cell": {"a": 7.558, "c": 9.27}, "sites": [["Cs", "1a", 0, 0, 0], ["Cs", "2d", "1/3", "2/3", 0.3331], ["Ca", "2d", "1/3", "2/3", 0.8239], ["Mg", "1b", 0, 0, 0.5], ["Cl", "3e", 0.5, 0, 0], ["Cl", "6i", 0.1594, 0.8406, 0.6578]]}}, "values": {"formation_energy_eV_per_atom": -2.579, "energy_above_hull_meV_per_atom": 1, "cohesive_energy_eV_per_atom": 3.94, "band_gap_eV": 6.19, "gap_is_direct": false, "least_direct_gap_eV": 6.31, "density_g_per_cm3": 3.15, "volume_Å3_per_atom": 28.93, "magnetic_order": "none", "dimensions_of_bonding": 3, "is_polar": false, "nearest_neighbours_Å": {"Mg–Cl": 2.5, "Ca–Cl": 2.68, "Cs–Cl": 3.71}, "neighbours": {"Cs1": "12 Cl (6 at 3.71 and 6 at 3.73 Å) [CsCl₁₂ cuboctahedron]", "Cs2": "12 Cl at 3.71 Å [CsCl₁₂ cuboctahedron]", "Ca": "6 Cl (3 at 2.68 and 3 at 2.69 Å) [CaCl₆ octahedron]", "Mg": "6 Cl at 2.50 Å [MgCl₆ octahedron]", "Cl1": "2 Ca at 2.68 Å (180° apart) and 4 Cs at 3.71 Å", "Cl2": "1 Mg at 2.50 Å, 1 Ca at 2.69 Å and 4 Cs (3 at 3.71 and 1 at 3.73 Å)"}, "lowest_mixture_of_other_formulas": [{"formula": "Cs2CaMgCl6", "space_group": "Fm-3m", "share_of_atoms": 0.667, "formation_energy_eV_per_atom": -2.524, "structure_is_from": "Alexandria"}, {"formula": "CsCaCl3", "space_group": "Pm-3m", "share_of_atoms": 0.333, "formation_energy_eV_per_atom": -2.691, "structure_is_from": "the Materials Project"}], "energy_above_that_mixture_meV_per_atom": 1}, "notes_on_the_results": {"notes": ["Through its 6 Cl, Ca shares corners with 3 Ca (Ca–Cl–Ca 180°) and 3 Mg. Through its 6 Cl, Mg shares corners with 6 Ca. That count leaves out Cs.", "The relaxed crystal is itself among the listed phases, one from Alexandria.", "No moments survive from a start with parallel spins.", "The band gap is indirect, from A to Γ. The least direct gap lies at Γ."], "on_the_method": {"known_error": "On compounds with a large volume per atom in our tests, it missed measured formation enthalpies by 0.06 eV per atom and volumes by 1.7% on average. Its competing phases and elements may have used any of our builds. Put on one zero, their energies agreed within 0.13 meV per atom in nine of ten, but about one magnetic run in fifty ended in another state."}}, "run_times": {"relaxation_and_ground_state": ["The learned potential PET-MAD, first guess at the structure, which DFT may not use (15 atoms): 20 s on 4 vCPUs (AMD EPYC).", "r²SCAN+rVV10 single point, 2 runs (15 atoms): 23 s (18 k-points, spin-polarised) and 27 s (100 k-points) on 4 vCPUs (Intel Xeon).", "r²SCAN+rVV10 relaxation (15 atoms, 18 k-points, 4 steps): 25 s on 4 vCPUs (Intel Xeon).", "r²SCAN+rVV10 single point with band energies (15 atoms, 18 k-points, bands at 24 k-points): 8 s on 16 vCPUs (Intel Xeon).", "r²SCAN+rVV10 single point with band energies (15 atoms, 18 k-points, bands at 6 k-points): 18 s on 4 vCPUs (Intel Xeon).", "Together these used 9.7 vCPU-minutes."]}}